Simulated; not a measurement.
{"formula": "CH2ClF", "space_group": "P2_1", "property": "band gap", "method": {"name": "HSE06, without phonons or spin–orbit coupling, but for the values that name the coupling", "program": "dft", "known_error": "In our tests on crystals of molecules or rare-gas atoms, HSE06's gap was 2 to 4.6 eV narrower than our G₀W₀'s and 3.8 narrower than one measured band gap, though 0.3 above one edge of absorption."}, "notes": ["HSE06's band edges were sought on its k-mesh, at points where the ground state's bands lie at or near their edges, and where its own levels pointed to a narrower gap. So a place that symmetry doesn't fix is usually taken from those bands, and is only rough.", "Coordinates of k are in the reciprocal axes of the conventional cell."], "values": {"band_gap_eV": 7.76, "gap_type": "indirect, but nearly direct", "valence_top_at": "near k = (0.5, 0.4, 0)", "conduction_bottom_at": "zone-boundary point k = (0.5, 0, 0)", "least_direct_gap_eV": 7.78, "least_direct_gap_at": "zone-boundary point k = (0.5, 0, 0)", "band_gap_with_spin_orbit_eV": 7.76}, "structure": {"cell": {"a": 4.968, "b": 4.024, "c": 6.625, "beta": 108.79}, "sites": [["C", "2a", 0.1478, 0, 0.3097], ["H", "2a", 0.0772, 0.4475, 0.7636], ["H", "2a", 0.1962, 0.2617, 0.3418], ["Cl", "2a", 0.3272, 0.8629, 0.1311], ["F", "2a", 0.2484, 0.825, 0.4969]], "relaxed_in": "r²SCAN+rVV10", "starting_structure": "a measured one from the Crystallography Open Database"}, "ground_state": {"method": "r²SCAN+rVV10", "program": "dft", "energy_above_hull_meV_per_atom": 229, "band_gap_eV": 6.55, "magnetic_order": "none"}, "notes_on_the_results": {"notes": ["Spin–orbit coupling doesn't change the gap in r²SCAN on this structure, and so is taken not to change HSE06's.", "The remaining notes are on the crystal's structure and ground state.", "Its volume ends 6% smaller than in the measured structure from which it began. The calculation leaves out thermal and zero-point expansion."]}, "run_times": {"this_property": ["HSE06 single point with band energies (10 atoms, 50 k-points, bands at 8 k-points): 12 s on 16 vCPUs (AMD EPYC).", "r²SCAN single point, 2 runs (10 atoms): 6 s (72 k-points) and 12 s (288 k-points) on 4 vCPUs (AMD EPYC).", "r²SCAN single point with band energies, 2 runs (10 atoms, 72 k-points): 9 s (bands at 54 k-points) and 12 s (bands at 163 k-points) on 4 vCPUs (AMD EPYC).", "r²SCAN+SOC single point with band energies (10 atoms, 72 k-points, with a search for the band edges over many further k-points): 14 s on 16 vCPUs (AMD EPYC).", "Together these used 9.5 vCPU-minutes.", "Of these, the runs added for a study of the band edges with spin–orbit coupling (methods run: r²SCAN, r²SCAN+SOC) used 6.3 vCPU-minutes.", "A calculation may also rest on runs that weren't added for it."]}}